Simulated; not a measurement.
{"formula": "Cs3TlIn2Br6", "space_group": "C2/m", "property": "band gap", "method": {"name": "HSE06, without phonons or spin–orbit coupling, but for the values that name the coupling", "program": "dft", "known_error": "In our tests on 150 semiconductors to which it gave 1 to 4 eV, HSE06 missed the measured gap by 0.3 eV on average, and was up to about 1 eV too narrow in ionic ones."}, "notes": ["HSE06's band edges were sought on its k-mesh, at points where the ground state's bands lie at or near their edges, and where its own levels pointed to a narrower gap. So a place that symmetry doesn't fix is usually taken from those bands, and is only rough.", "The change that spin–orbit coupling makes to the gap is from HSE06 made self-consistent with it.", "In our tests on five halides of Tl or Pb, HSE06's gap with the coupling was 0.4 to 1.0 eV narrower than the measured one.", "Coordinates of k are in the reciprocal axes of the conventional cell."], "values": {"band_gap_eV": 3.27, "gap_type": "indirect, but nearly direct", "valence_top_at": "near k = (0.1, 0, −0.27)", "conduction_bottom_at": "zone-boundary point k = (0, 0, 0.5)", "least_direct_gap_eV": 3.29, "least_direct_gap_at": "zone-boundary point k = (0, 0, 0.5)", "band_gap_with_spin_orbit_eV": 3.2, "least_direct_gap_with_spin_orbit_eV": 3.21}, "structure": {"cell": {"a": 8.484, "b": 14.695, "c": 8.377, "beta": 109.73}, "sites": [["Cs", "2a", 0, 0, 0], ["Cs", "4g", 0, 0.3334, 0], ["Tl", "2d", 0, 0.5, 0.5], ["In", "4h", 0, 0.1667, 0.5], ["Br", "4i", 0.2407, 0, 0.7244], ["Br", "8j", 0.2418, 0.333, 0.7244]], "relaxed_in": "r²SCAN+rVV10", "starting_structure": "a calculated one from the Alexandria database"}, "ground_state": {"method": "r²SCAN+rVV10", "program": "dft", "energy_above_hull_meV_per_atom": 77, "band_gap_eV": 2.73, "band_gap_with_spin_orbit_eV": 2.66, "magnetic_order": "none"}, "notes_on_the_results": {"notes": ["At their nearest, the two edges' k-points lie 0.22 Å⁻¹ apart."]}, "run_times": {"this_property": ["HSE06 single point with band energies, 2 runs (12 atoms): 12 s (8 k-points, bands at 2 k-points) and 33 s (3×3×3 k-mesh, bands at 6 k-points) on 16 vCPUs (Intel Xeon).", "HSE06+SOC single point with band energies (12 atoms, 8 k-points, bands at 2 k-points): 2.7 min on 16 vCPUs (Intel Xeon).", "Together these used 55 vCPU-minutes."]}}